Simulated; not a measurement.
{"formula": "Ca2AlMoO5", "space_group": "Cc", "property": "band gap", "method": {"name": "HSE06, without phonons or spin–orbit coupling", "program": "dft", "known_error": "In our one test on a magnet of a 4d or 5d metal HSE06's gap was about 2 eV wider than the measured one, and in 44 magnetic insulators of 3d metals it missed by 0.7 eV on average."}, "notes": ["An atomic sphere holds only a third to three quarters of a 4d or 5d ion's spin.", "Coordinates of k are in the reciprocal axes of the conventional cell.", "The remaining notes are on the crystal's structure and ground state.", "The gap in r²SCAN+U may be too narrow, but a U on Mo or W can also open a gap in a crystal that is really a metal.", "r²SCAN+U can choose the wrong magnetic order, or give one to a crystal that really has none."], "caution": "Some of these results are doubtful; see the notes after them.", "structure": {"cell": {"a": 15.267, "b": 5.768, "c": 5.623, "beta": 110.55}, "sites": [["Ca", "4a", 0, 0.2185, 0], ["Ca", "4a", 0.2289, 0.2735, 0.1368], ["Al", "4a", 0.361, 0.1756, 0.7741], ["Mo", "4a", 0.1134, 0.2518, 0.5696], ["O", "4a", 0.0904, 0.4465, 0.8533], ["O", "4a", 0.1356, 0.0514, 0.2872], ["O", "4a", 0.2621, 0.3399, 0.7515], ["O", "4a", 0.3588, 0.0733, 0.4658], ["O", "4a", 0.465, 0.3337, 0.8897]], "relaxed_in": "r²SCAN+U (U = 2.7 eV on Mo)", "starting_structure": "a calculated one from the Materials Project"}, "values": {"band_gap_eV": 2.22, "gap_type": "indirect", "valence_top_at": "zone-boundary point k = (0.5, 0.5, −0.5)", "conduction_bottom_at": "Γ", "least_direct_gap_eV": 2.79, "least_direct_gap_at": "Γ", "sizes_of_the_largest_moments_within_atomic_spheres_μB": {"Mo": 1.57}}, "ground_state": {"method": "r²SCAN+U", "program": "dft", "energy_above_hull_meV_per_atom": 26, "band_gap_eV": 2.23, "magnetic_order": "antiferromagnetic"}, "notes_on_the_results": {"notes": ["HSE06 can hold up moments and open a false gap in a compound of a 4d or 5d metal that is really a metal, as many ruthenates and molybdates are."]}, "run_times": {"this_property": ["HSE06 single point with band energies (18 atoms, 32 k-points, bands at 4 k-points, spin-polarised): 80 s on 16 vCPUs (AMD EPYC).", "PBEsol+U single point (18 atoms, 15 k-points, spin-polarised): 14 s on 4 vCPUs (AMD EPYC).", "HSE06 single point (18 atoms, 32 k-points, spin-polarised): 3.7 min on 16 vCPUs (AMD EPYC).", "Together these used 81 vCPU-minutes."]}}